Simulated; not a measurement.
{"formula": "Y5ZrAg4", "space_group": "P4/mmm", "property": "electric field gradients and quadrupole couplings", "method": {"name": "r²SCAN", "program": "dft", "known_error": "In our tests on 74 crystals, none a known magnet or with a U, 83 quadrupole couplings lay typically 10% from the measured ones, but small ones can be far off, and in four salts with nearly degenerate d orbitals Fe's Mössbauer splittings were mostly 1.6 to 3 times too large."}, "notes": ["The gradients are for atoms at rest. Vzz is the tensor's principal value of largest size. A coupling is the size of eQVzz/h, for the isotope's tabulated quadrupole moment Q (Stone, IAEA, INDC(NDS)-0833, 2021). A site's number counts its element's sites in the structure's order.", "The gradients are those of the magnetic state, whose order, uneven filling of the orbitals or slight distortion can give a site a gradient or an asymmetry that the structure's symmetry forbids. Where it makes a site's atoms differ, the largest is given. An NQR line leaves out the hyperfine field of that order, which would split it."], "caution": "Some of these results are doubtful; see the notes after them.", "structure": {"cell": {"a": 3.579, "c": 19.258}, "sites": [["Y", "1a", 0, 0, 0], ["Y", "2g", 0, 0, 0.1912], ["Y", "2g", 0, 0, 0.3839], ["Zr", "1d", 0.5, 0.5, 0.5], ["Ag", "2h", 0.5, 0.5, 0.0948], ["Ag", "2h", 0.5, 0.5, 0.2878]], "relaxed_in": "r²SCAN", "starting_structure": "a calculated one from the Alexandria database"}, "values": {"sites": {"Y1": {"Vzz_1e21_V_per_m2": 0.17, "asymmetry": 0.0}, "Y2": {"Vzz_1e21_V_per_m2": -0.62, "asymmetry": 0.0}, "Y3": {"Vzz_1e21_V_per_m2": -1.07, "asymmetry": 0.0}, "Zr": {"Vzz_1e21_V_per_m2": 3.46, "asymmetry": 0.0, "Vzz_axis": "along c", "isotope": "91Zr", "quadrupole_coupling_size_MHz": 14.7, "highest_NQR_line_MHz": 4.42}, "Ag1": {"Vzz_1e21_V_per_m2": 0.02}, "Ag2": {"Vzz_1e21_V_per_m2": -2.26, "asymmetry": 0.0}}}, "ground_state": {"method": "r²SCAN", "program": "dft", "energy_above_hull_meV_per_atom": 39, "magnetic_order": "antiferromagnetic"}, "notes_on_the_results": {"notes": ["At Y1, Y2, Y3, Ag1 and Ag2, a coarser mesh of k-points may change the gradient by up to a quarter, or by 0.04 × 10²¹ V/m² where it is small.", "At Ag1 the asymmetry comes out as 0.00. Only Vzz is given as a value, and it shows only that the gradient is near zero, since in a metal so small a one may be mostly the k-mesh's noise.", "The remaining notes are on the crystal's structure and ground state.", "Only some starts reach its moments, and DFT often gives such a metal moments that the real one lacks, so this one's may not be real."]}, "run_times": {"this_property": ["r²SCAN single point with electric field gradients, 2 runs (20 atoms, spin-polarised): 39 s (196 k-points) and 82 s (392 k-points) on 16 vCPUs (AMD EPYC)."]}}